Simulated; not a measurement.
{"formula": "BaLuAgSe3", "space_group": "Cmcm", "property": "spin–orbit splittings at the band edges", "method": {"name": "r²SCAN with spin–orbit coupling", "program": "dft", "known_error": "In our tests on 11 semiconductors with no atom heavier than tellurium, r²SCAN's split-off energies were typically 5% under the measured ones (in Carrier and Wei, arXiv:cond-mat/0403409), while its gaps are usually too narrow, and its spin splittings have had only one test against measurement (Sakano et al., arXiv:1205.3005)."}, "notes": ["The bands, and so the gap, were made self-consistent with spin–orbit coupling, with no atom moved.", "The crystal has an inversion, which with time reversal keeps every level twofold, so no band's spins are split.", "Coordinates of k are in the reciprocal axes of the conventional cell.", "The remaining notes are on the crystal's structure and ground state.", "r²SCAN+rVV10 puts Cu's and Ag's filled d levels too high, so such a compound's gap is typically 0.6 to 1.1 eV too narrow, and can close."], "structure": {"cell": {"a": 4.207, "b": 14.047, "c": 10.558}, "sites": [["Ag", "4c", 0, 0.4665, 0.25], ["Ba", "4c", 0, 0.7508, 0.25], ["Lu", "4a", 0, 0, 0], ["Se", "4c", 0, 0.0773, 0.25], ["Se", "8f", 0, 0.3647, 0.0452]], "relaxed_in": "r²SCAN+rVV10", "starting_structure": "a calculated one, made by putting other elements into a structure from the Materials Project or the Crystallography Open Database and relaxing it with the learned potential PET-OMat"}, "values": {"r²SCAN_gap_without_the_coupling_eV": 1.62, "r²SCAN_gap_with_the_coupling_eV": 1.53, "valence_top_at": "Γ", "conduction_bottom_at": "zone-boundary point k = (0, 1, 0)", "valence_split_off_energy_eV": 0.33, "valence_spin_splitting_meV": 0, "valence_spin_splitting_coefficient_α_eV_Å": 0, "conduction_spin_splitting_meV": 0, "conduction_spin_splitting_coefficient_α_eV_Å": 0}, "ground_state": {"method": "r²SCAN+rVV10", "program": "dft", "energy_above_hull_meV_per_atom": 0, "magnetic_order": "none"}, "notes_on_the_results": {"notes": ["Without the coupling, the valence edge at Γ has three levels within 235 meV. With it, the second pair of levels there lies 128 meV lower than the first, and the third 439 meV lower. That fits one threefold level which the crystal field has split, with a split-off energy of 331 meV, though the levels' orbitals weren't examined.", "Without the coupling, the conduction edge isn't a threefold level that lies clear of the other bands, so it gets no split-off energy."]}, "run_times": {"this_property": ["r²SCAN single point, 2 runs (12 atoms): 12 s (48 k-points) and 26 s (144 k-points) on 4 vCPUs (Intel Xeon 6975P-C).", "r²SCAN single point with band energies, 2 runs (12 atoms, 48 k-points): 10 s (bands at 8 k-points) and 21 s (bands at 52 k-points) on 4 vCPUs (AMD EPYC 9R45).", "r²SCAN+SOC single point with band energies (12 atoms, 48 k-points, with a search for the band edges over many further k-points): 22 s on 16 vCPUs (Intel Xeon).", "Together these used 10 vCPU-minutes."]}}